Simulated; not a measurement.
{"formula": "SrZr(AsO4)2", "space_group": "C2/m", "property": "infrared spectrum", "method": {"name": "r²SCAN, from the harmonic vibrations at Γ and the Born charges", "program": "dft", "known_error": "In our tests of r²SCAN on 200 measured infrared and Raman lines of 41 crystals, half of the frequencies were within 1.6% and nine in ten within 7%, soft ones worst, but no intensity was compared with a measurement."}, "notes": ["By symmetry, the optical modes are 9Ag + 6Bg, seen in Raman spectra alone; and 7Au + 11Bu, seen in infrared spectra alone.", "Only a few kinds of bond are examined in naming a mode's motion, so it may also stretch others.", "The lines are at their harmonic, transverse frequencies, and a negative one is imaginary. Stability away from Γ wasn't calculated. Intensities are areas, averaged over directions and for a mole of the formula as it's written. A relative one has the largest as 100, and is null where symmetry forbids the line. Brackets give the direction of the field that is absorbed. Only the main shares of the kinetic energy are given.", "The remaining notes are on the crystal's structure and ground state.", "The gap in r²SCAN is typically 20 to 30% too narrow, by our tests."], "caution": "Some of these results are doubtful; see the notes after them.", "values": {"infrared_active_lines": 18, "strongest_line_cm-1": null, "as_calculated_for_the_unstable_structure": {"strongest_line_cm-1": 746, "its_intensity_km_per_mol": 2162, "total_intensity_km_per_mol": 9489, "highest_polar_longitudinal_frequency_cm-1": 951, "lines": [{"frequency_cm-1": -41, "symmetry": "Au (∥ b)", "relative_intensity": 6, "raman_active": false, "kinetic_energy": "Sr 48%, O 47%"}, {"frequency_cm-1": 98, "symmetry": "Bu (⊥ b)", "relative_intensity": 1, "raman_active": false, "kinetic_energy": "Sr 73%"}, {"frequency_cm-1": 109, "symmetry": "Au (∥ b)", "relative_intensity": 2, "raman_active": false, "kinetic_energy": "O 52%, Zr 26%, Sr 22%"}, {"frequency_cm-1": 112, "symmetry": "Ag", "relative_intensity": null, "raman_active": true, "kinetic_energy": "O 51%, As 49%", "motion": "shifts AsO₄ groups"}, {"frequency_cm-1": 129, "symmetry": "Bg", "relative_intensity": null, "raman_active": true, "kinetic_energy": "O 96%", "motion": "turns AsO₄ groups"}, {"frequency_cm-1": 131, "symmetry": "Bu (⊥ b)", "relative_intensity": 6, "raman_active": false, "kinetic_energy": "Sr 41%, O 36%, As 16%"}, {"frequency_cm-1": 162, "symmetry": "Bg", "relative_intensity": null, "raman_active": true, "kinetic_energy": "O 52%, As 48%", "motion": "shifts AsO₄ groups"}, {"frequency_cm-1": 172, "symmetry": "Ag", "relative_intensity": null, "raman_active": true, "kinetic_energy": "As 55%, O 45%", "motion": "shifts AsO₄ groups"}, {"frequency_cm-1": 172, "symmetry": "Au (∥ b)", "relative_intensity": 1, "raman_active": false, "kinetic_energy": "O 89%", "motion": "turns AsO₄ groups"}, {"frequency_cm-1": 189, "symmetry": "Bu (⊥ b)", "relative_intensity": 6, "raman_active": false, "kinetic_energy": "O 45%, Sr 40%"}, {"frequency_cm-1": 221, "symmetry": "Bu (⊥ b)", "relative_intensity": 29, "raman_active": false, "kinetic_energy": "Zr 61%, O 25%"}, {"frequency_cm-1": 235, "symmetry": "Au (∥ b)", "relative_intensity": 35, "raman_active": false, "kinetic_energy": "O 58%, Zr 41%"}, {"frequency_cm-1": 248, "symmetry": "Bg", "relative_intensity": null, "raman_active": true, "kinetic_energy": "O 100%", "motion": "turns AsO₄ groups"}, {"frequency_cm-1": 300, "symmetry": "Ag", "relative_intensity": null, "raman_active": true, "kinetic_energy": "O 80%, As 20%"}, {"frequency_cm-1": 311, "symmetry": "Bu (⊥ b)", "relative_intensity": 10, "raman_active": false, "kinetic_energy": "O 66%, As 19%, Zr 15%", "motion": "bends AsO₄ groups"}, {"frequency_cm-1": 332, "symmetry": "Bu (⊥ b)", "relative_intensity": 14, "raman_active": false, "kinetic_energy": "O 77%", "motion": "bends AsO₄ groups"}, {"frequency_cm-1": 332, "symmetry": "Au (∥ b)", "relative_intensity": 16, "raman_active": false, "kinetic_energy": "O 75%, As 23%", "motion": "bends AsO₄ groups"}, {"frequency_cm-1": 359, "symmetry": "Ag", "relative_intensity": null, "raman_active": true, "kinetic_energy": "O 91%", "motion": "bends AsO₄ groups"}, {"frequency_cm-1": 373, "symmetry": "Bu (⊥ b)", "relative_intensity": 29, "raman_active": false, "kinetic_energy": "O 56%, Zr 32%"}, {"frequency_cm-1": 381, "symmetry": "Bg", "relative_intensity": null, "raman_active": true, "kinetic_energy": "O 81%, As 19%", "motion": "bends AsO₄ groups"}, {"frequency_cm-1": 383, "symmetry": "Ag", "relative_intensity": null, "raman_active": true, "kinetic_energy": "O 80%, As 20%", "motion": "bends AsO₄ groups"}, {"frequency_cm-1": 408, "symmetry": "Bg", "relative_intensity": null, "raman_active": true, "kinetic_energy": "O 86%", "motion": "bends AsO₄ groups"}, {"frequency_cm-1": 417, "symmetry": "Au (∥ b)", "relative_intensity": 0, "raman_active": false, "kinetic_energy": "O 69%, As 21%", "motion": "bends AsO₄ groups"}, {"frequency_cm-1": 474, "symmetry": "Bu (⊥ b)", "relative_intensity": 28, "raman_active": false, "kinetic_energy": "O 67%, As 23%", "motion": "bends AsO₄ groups"}, {"frequency_cm-1": 515, "symmetry": "Ag", "relative_intensity": null, "raman_active": true, "kinetic_energy": "O 87%", "motion": "bends AsO₄ groups"}, {"frequency_cm-1": 746, "symmetry": "Au (∥ b)", "relative_intensity": 100, "raman_active": false, "kinetic_energy": "O 83%, As 17%", "motion": "stretches As–O antisymmetrically"}, {"frequency_cm-1": 774, "symmetry": "Bg", "relative_intensity": null, "raman_active": true, "kinetic_energy": "O 85%", "motion": "stretches As–O antisymmetrically"}, {"frequency_cm-1": 779, "symmetry": "Bu (⊥ b)", "relative_intensity": 79, "raman_active": false, "kinetic_energy": "O 87%", "motion": "stretches As–O antisymmetrically"}, {"frequency_cm-1": 807, "symmetry": "Ag", "relative_intensity": null, "raman_active": true, "kinetic_energy": "O 88%", "motion": "stretches As–O antisymmetrically"}, {"frequency_cm-1": 865, "symmetry": "Bu (⊥ b)", "relative_intensity": 62, "raman_active": false, "kinetic_energy": "O 86%", "motion": "stretches As–O"}, {"frequency_cm-1": 897, "symmetry": "Bu (⊥ b)", "relative_intensity": 15, "raman_active": false, "kinetic_energy": "O 91%", "motion": "stretches As–O"}, {"frequency_cm-1": 903, "symmetry": "Ag", "relative_intensity": null, "raman_active": true, "kinetic_energy": "O 96%", "motion": "stretches As–O"}, {"frequency_cm-1": 947, "symmetry": "Ag", "relative_intensity": null, "raman_active": true, "kinetic_energy": "O 82%, As 18%", "motion": "stretches As–O antisymmetrically"}]}}, "structure": {"cell": {"a": 8.453, "b": 5.604, "c": 7.6, "beta": 92.16}, "sites": [["Sr", "2a", 0, 0, 0], ["Zr", "2c", 0, 0, 0.5], ["As", "4i", 0.3668, 0, 0.7289], ["O", "4i", 0.2377, 0, 0.5549], ["O", "4i", 0.2931, 0, 0.9268], ["O", "8j", 0.0197, 0.2511, 0.2941]], "relaxed_in": "r²SCAN", "starting_structure": "a calculated one, made by putting other elements into a structure from the Materials Project or the Crystallography Open Database and relaxing it with the learned potential PET-OMat"}, "ground_state": {"method": "r²SCAN", "program": "dft", "energy_above_hull_meV_per_atom": 14, "magnetic_order": "none"}, "notes_on_the_results": {"notes": ["No line or strength counts as a value, since the structure is unstable.", "The Born charges, as means over directions and each element's atoms, are 2.59 for Sr, 5.42 for Zr, 3.80 for As and −1.95 for O. A line's dipole needn't follow from the mean Born charges, since their principal values run from −3.85 to −1.09 for O.", "An imaginary frequency means that in r²SCAN the crystal would distort along that vibration. Moving the atoms along the vibration at 41i cm⁻¹ would lower the space group to C2."]}, "run_times": {"this_property": ["r²SCAN DFPT Γ-point phonons, permittivity and Born charges with their ground state (12 atoms, 48 k-points, further k-points of its own for the field's response): 21 s on 16 vCPUs (AMD EPYC)."]}}